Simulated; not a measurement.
{"formula": "NdSF", "space_group": "P4/nmm", "property": "Seebeck coefficient against doping and temperature", "of": {"carriers": "holes"}, "method": {"name": "Boltzmann equation at a constant relaxation time, on r²SCAN's bands with spin–orbit coupling", "program": "VASP 6.6.1 and BoltzTraP2 26.3.1", "known_error": "In our only tests with gaps over 1 eV in r²SCAN, on three oxides and TiCoSb, whose gaps reach 2.2 eV, it fell short of all 14 measured coefficients, typically by a third."}, "notes": ["The bands are VASP's, with its own PAW files, since our DFT code can't give spin–orbit coupling with the PAW files that we made to hold 4f in the core. So their gap without the coupling can differ from the ground state's.", "BoltzTraP2 interpolated the bands from 144 k-points that symmetry leaves distinct, and misses further points near the edges by about 1 meV.", "Each mass is that of one parabolic band with as many holes and the same conductivity or Seebeck coefficient.", "The values without an axis are for grains of all orientations side by side.", "While one sign of carrier conducts, the coefficient depends on how the relaxation time changes with energy, and not on its length. The second set of values has scattering in proportion to the density of states, which in doped crystals missed measurements by more, nearly always falling short, and sometimes had the wrong sign.", "Doping only moves the Fermi level in the static crystal's bands, which is crude at 10²¹ per cm³. Phonon drag and polarons are left out, and whether the crystal can be so doped or so heated isn't calculated.", "The remaining notes are on the crystal's structure and ground state.", "Nd is calculated as trivalent, with its 4f electrons held in the core, so their moment and levels are left out. Its PAW file is pslibrary's, regenerated with an added f projector that was set by agreement with VASP.", "The gap in r²SCAN is typically 20 to 30% too narrow, by our tests."], "caution": "Some of these results are doubtful; see the notes after them.", "values": {"net_doping_per_cm3": [1e+18, 1e+19, 1e+20, 1e+21], "seebeck_coefficient_microvolt_per_K": {"300 K": [511, 317, 154, 68], "600 K": [646, 450, 263, 126], "900 K": [728, 530, 337, 172]}, "seebeck_coefficient_with_scattering_by_density_of_states_microvolt_per_K": {"300 K": [422, 229, 70, 20], "600 K": [540, 343, 158, 49], "900 K": [617, 420, 229, 87]}, "seebeck_coefficient_by_axis_microvolt_per_K": {"a": {"300 K": [508, 315, 149, 65], "600 K": [640, 443, 257, 124], "900 K": [725, 527, 335, 173]}, "c": {"300 K": [567, 376, 227, 89], "600 K": [718, 520, 326, 136], "900 K": [756, 558, 359, 160]}}, "conductivity_over_relaxation_time_1e18_per_ohm_m_s": {"300 K": [0.039, 0.38, 3.4, 21], "600 K": [0.028, 0.28, 2.7, 20], "900 K": [0.023, 0.23, 2.2, 19]}, "conductivity_over_relaxation_time_by_axis_1e18_per_ohm_m_s": {"a": {"300 K": [0.056, 0.55, 4.8, 27], "600 K": [0.039, 0.39, 3.6, 27], "900 K": [0.031, 0.31, 3.0, 25]}, "c": {"300 K": [0.0052, 0.052, 0.55, 9.0], "600 K": [0.0069, 0.069, 0.72, 8.2], "900 K": [0.0071, 0.071, 0.71, 7.1]}}, "undoped_seebeck_coefficient_microvolt_per_K": {"900 K": -453}, "undoped_seebeck_coefficient_with_scattering_by_density_of_states_microvolt_per_K": {"900 K": -874}, "undoped_seebeck_coefficient_by_axis_microvolt_per_K": {"a": {"900 K": -435}, "c": {"900 K": -567}}, "undoped_conductivity_over_relaxation_time_1e18_per_ohm_m_s": {"900 K": 0.00035}, "undoped_conductivity_over_relaxation_time_by_axis_1e18_per_ohm_m_s": {"a": {"900 K": 0.00045}, "c": {"900 K": 0.00014}}, "undoped_carriers_of_each_sign_per_cm3": {"900 K": 3800000000000000.0}, "fermi_level_below_the_valence_band_top_eV": {"300 K": [-0.09, -0.02, 0.05, 0.19], "600 K": [-0.25, -0.13, 0.0, 0.17], "900 K": [-0.44, -0.26, -0.08, 0.14]}, "conductivity_mass_in_electron_masses": {"300 K": [0.72, 0.73, 0.84, 1.3], "600 K": [1.0, 1.0, 1.1, 1.4], "900 K": [1.2, 1.2, 1.3, 1.5]}, "seebeck_mass_in_electron_masses": {"300 K": [1.1, 1.2, 1.4, 2.3], "600 K": [1.6, 1.6, 1.8, 2.4], "900 K": [2.1, 2.1, 2.1, 2.5]}, "highest_power_factor_over_relaxation_time_1e10_W_per_m_K2_s": {"300 K": 9.7, "600 K": 32, "900 K": 57}, "doping_at_that_power_factor_per_cm3": {"300 K": 1e+21, "600 K": 1e+21, "900 K": 1e+21}, "seebeck_coefficient_at_that_power_factor_microvolt_per_K": {"300 K": 68, "600 K": 126, "900 K": 172}, "with_a_coefficient_of_at_least_100_microvolt_per_K": {"highest_power_factor_over_relaxation_time_1e10_W_per_m_K2_s": {"300 K": 8.4}, "doping_at_that_power_factor_per_cm3": {"300 K": 2e+20}, "seebeck_coefficient_at_that_power_factor_microvolt_per_K": {"300 K": 110}}, "gap_of_these_bands_eV": 1.59}, "structure": {"origin_choice": 2, "cell": {"a": 3.946, "c": 6.935}, "sites": [["Nd", "2c", 0.25, 0.25, 0.2281], ["S", "2c", 0.25, 0.25, 0.6487], ["F", "2a", 0.75, 0.25, 0]], "relaxed_in": "r²SCAN", "starting_structure": "a measured one from the Crystallography Open Database"}, "ground_state": {"method": "r²SCAN", "program": "our DFT code", "energy_above_hull_meV_per_atom": 0, "magnetic_order_without_4f_moments": "none"}, "notes_on_the_results": {"notes": ["The bands have a gap of 1.59 eV, against a gap of 1.67 eV without spin–orbit coupling. The 4f electrons of Nd are held in the core. That leaves out their moments, which would scatter the carriers, and their levels, which may lie in the gap and trap them.", "Within 0.3 eV of their top, the valence bands have maxima at Γ (one valley), at Γ (one valley, 0.08 eV lower) and at Γ (one valley, 0.25 eV lower).", "The undoped values hang on the gap, and the coefficient above all on the assumption that electrons and holes have the same relaxation time. At 900 K they hold only for a perfect crystal, since a real one's defects can outnumber so few carriers. At 900 K the coefficient can be tens of μV/K off, since the sums count no state over 18 kT from the Fermi level. At 300 and 600 K the gap is too wide for the sums to give them.", "The highest power factor is sought among the dopings of 10¹⁷ to 10²¹ per cm³ that give the coefficient the carriers' own sign, and leave the Fermi level within 0.5 eV of the gap. At 300, 600 and 900 K it is still rising at one of those limits. At 300 K its coefficient is under 100 μV/K in size, so the carriers' own conduction of heat would leave a poor thermoelectric."]}, "run_times": {"this_property": ["VASP, r²SCAN single point, 2 runs (6 atoms): 37 s (75 k-points, light settings) and 51 s (192 k-points) on 4 vCPUs (Intel Xeon).", "VASP, r²SCAN single point with band energies (6 atoms, 96 k-points, bands at 90 k-points): 73 s on 4 vCPUs (Intel Xeon).", "VASP, r²SCAN+SOC single point with band energies, 3 runs (6 atoms, 96 k-points): from 7.8 min (bands at 50 k-points) to 10 min (bands at 68 k-points) on 4 vCPUs, summing to 27 min.", "BoltzTraP2, band interpolation and Boltzmann transport (6 atoms, 10 bands, 144 irreducible k-points): 4 s on 4 vCPUs (AMD EPYC).", "BoltzTraP2, band interpolation and search for valleys (6 atoms, 10 bands, 144 irreducible k-points): 3 s on 4 vCPUs (AMD EPYC).", "Together these used 2.0 vCPU-hours."]}}